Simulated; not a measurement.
{"formula": "C11H16BrN", "space_group": "P2_1", "property": "band gap", "method": {"name": "HSE06, without phonons or spin–orbit coupling, but for the values that name the coupling", "program": "dft", "known_error": "In our tests on crystals of molecules or rare-gas atoms, HSE06's gap was 2 to 4.6 eV narrower than our G₀W₀'s and 3.8 narrower than one measured band gap, though 0.3 above one edge of absorption."}, "notes": ["Coordinates of k are in the reciprocal axes of the conventional cell."], "structure": {"cell": {"a": 5.987, "b": 10.951, "c": 8.397, "beta": 100.79}, "sites": [["C", "2a", 0.0213, 0.0053, 0.2164], ["C", "2a", 0.017, 0.4489, 0.2686], ["C", "2a", 0.1001, 0.9108, 0.3437], ["C", "2a", 0.0973, 0.1794, 0.0578], ["C", "2a", 0.1503, 0.8732, 0.6537], ["C", "2a", 0.1304, 0.6828, 0.0172], ["C", "2a", 0.1127, 0.5, 0.4378], ["C", "2a", 0.1729, 0.0913, 0.1747], ["C", "2a", 0.2068, 0.5089, 0.8602], ["C", "2a", 0.2822, 0.5976, 0.9763], ["C", "2a", 0.3958, 0.8627, 0.7334], ["H", "2a", 0.0707, 0.0187, 0.8122], ["H", "2a", 0.0149, 0.3324, 0.6697], ["H", "2a", 0.0746, 0.7858, 0.6099], ["H", "2a", 0.1447, 0.5975, 0.4519], ["H", "2a", 0.1336, 0.3984, 0.2089], ["H", "2a", 0.1913, 0.75, 0.1098], ["H", "2a", 0.2175, 0.0341, 0.5325], ["H", "2a", 0.2162, 0.2445, 0.0231], ["H", "2a", 0.2728, 0.879, 0.3419], ["H", "2a", 0.2531, 0.4462, 0.504], ["H", "2a", 0.3501, 0.0892, 0.2345], ["H", "2a", 0.3234, 0.4408, 0.8288], ["H", "2a", 0.4062, 0.812, 0.8464], ["H", "2a", 0.4696, 0.9531, 0.7611], ["H", "2a", 0.4585, 0.6005, 0.0373], ["H", "2a", 0.4934, 0.8134, 0.6561], ["N", "2a", 0.1043, 0.9603, 0.5088], ["Br", "2a", 0.3887, 0.2052, 0.623]], "relaxed_in": "r²SCAN+rVV10", "starting_structure": "a measured one from the Crystallography Open Database"}, "values": {"band_gap_eV": 5.0, "gap_type": "indirect, but nearly direct", "valence_top_at": "zone-boundary point k = (0.5, 0, −0.5)", "conduction_bottom_at": "zone-boundary point k = (0.5, 0, 0)", "least_direct_gap_eV": 5.02, "least_direct_gap_at": "zone-boundary point k = (0.5, 0, 0)", "band_gap_with_spin_orbit_eV": 4.9}, "ground_state": {"method": "r²SCAN+rVV10", "program": "dft", "energy_above_hull_meV_per_atom": 148, "band_gap_eV": 4.14, "magnetic_order": "none"}, "notes_on_the_results": {"notes": ["The gap with spin–orbit coupling is HSE06's, less the 0.10 eV that the coupling takes from the gap in r²SCAN on this structure.", "The remaining notes are on the crystal's structure and ground state.", "Its volume ends 7% smaller and its cell's c ends 7% shorter than in the measured structure from which it began. The calculation leaves out thermal and zero-point expansion."]}, "run_times": {"this_property": ["HSE06 single point with band energies (58 atoms, 12 k-points, bands at 6 k-points): 23 s on 16 vCPUs (AMD EPYC).", "r²SCAN single point, 2 runs (58 atoms): 8 s (20 k-points) and 19 s (84 k-points) on 16 vCPUs (AMD EPYC).", "r²SCAN single point with band energies, 3 runs (58 atoms, 20 k-points): from 15 s (bands at 22 k-points) to 28 s (bands at 60 k-points) on 16 vCPUs (AMD EPYC), summing to 60 s.", "r²SCAN+SOC single point with band energies (58 atoms, 20 k-points, with a search for the band edges over many further k-points): 2.1 min on 16 vCPUs (AMD EPYC).", "Together these used 63 vCPU-minutes.", "Of these, the runs added for a study of the band edges with spin–orbit coupling (methods run: r²SCAN, r²SCAN+SOC) used 57 vCPU-minutes.", "A calculation may also rest on runs that weren't added for it."]}}